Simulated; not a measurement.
{"material": "amorphous Si₀.₉Ba₀.₁O₁.₆₃N₀.₁₈ on GaN", "family": "amorphous insulators on GaN and silicon carbide", "design": {"channel": "GaN", "host": "Si", "guest": "Ba", "share": 0.1, "nitrogen": 0.1}, "what": "one cell of amorphous Si₀.₉Ba₀.₁O₁.₆₃N₀.₁₈", "formula": "Ba4N8O66Si37", "method": "Quenched from the melt with the learned potential PET-MAD, which also gave the vibrations, and relaxed with its cell in r²SCAN (our DFT code). The gap with vibrations is from one snapshot, so its difference from the gap at rest is noisy. A gap is at Γ. It passes over one filled level for every 20 anions, and up to as many empty ones that are spread over fewer than ten atoms. The optical permittivity is from r²SCAN in VASP.", "check_against_measurements": {"summary": "Barriers for holes were compared with 18 photoemission values from three groups, mostly of simple oxides on GaN. A change of insulator within one group's values was 0.63 eV off, against 1.03 eV for predicting no change, but among the metal oxides alone it was hardly better than predicting no change. Barriers for electrons failed the same check (1.6 eV off, no better than no change), and oxynitrides, the interface's own dipole and the other properties are unchecked.", "properties": {"barrier for holes": {"bar": "missed, with an error in a change of 0.63 eV, where 0.5 was allowed and predicting no change gives 1.03", "least_change_taken_as_resolved": "0.65 eV"}}, "failed": {"barrier for electrons": "an error in a change of 1.63 eV, against a bar of 0.50 and 1.60 for predicting no change"}}, "known_limit": "Against 12 measured cases on GaN and SiC, ten of this method's conduction edges were within about 0.8 eV, as often high as low. MgO's was about 3 eV too low, and that of an oxide of Al and Ti 1.5 eV too high. So a change in the barrier for electrons between insulators was no better than predicting none.", "caveats": ["By our own rule, a cell is partly crystallised if its cations' strongest Bragg peak is over half a perfect crystal's. Glassy ones have 0.15 to 0.4 of it, and some lie between.", "The hybrid's gaps of these glasses can miss those of real films by about 2 eV either way. Silica's is 9.9 eV against a measured 8.9 (Afanas'ev and Stesmans, 2000), and MgO's barriers on GaN are 2.3 eV for holes and 0.1 for electrons, against a measured 1.2 and 2.8 (Supardan and colleagues, 2019)."], "quench_ps": 13.8, "partly_crystallised": false, "density_g_cm3": 2.775, "optical_permittivity_zz": 2.479, "gap_ev": {"r2scan": 4.143, "hse06": 5.051, "dielectric_dependent_pbe0": 7.166, "dielectric_dependent_pbe0_with_vibrations": 7.033}, "cations": {"Ba": {"anions_around": 6.0, "median_bond_angstrom": 2.921}, "Si": {"anions_around": 3.973, "median_bond_angstrom": 1.633}}, "largest_force_left_ev_angstrom": 0.059, "structure_from_learned_potential": {"lattice_angstrom": [[11.84, 0.0, 0.0], [0.0, 11.84, 0.0], [0.0, 0.0, 11.84]], "sites_fractional": [["Si", 0.585, 0.5413, 0.6335], ["O", 0.3348, 0.2915, 0.5555], ["O", 0.0795, 0.5354, 0.1248], ["O", 0.3347, 0.7005, 0.4325], ["O", 0.4903, 0.5676, 0.5316], ["O", 0.216, 0.1972, 0.7409], ["Si", 0.1608, 0.954, 0.3891], ["Ba", 0.637, 0.4387, 0.357], ["O", 0.2413, 0.4166, 0.7157], ["Si", 0.5654, 0.7465, 0.2463], ["O", 0.5483, 0.4245, 0.6919], ["O", 0.0141, 0.2363, 0.2833], ["Si", 0.0327, 0.4141, 0.9853], ["Si", 0.3299, 0.6772, 0.9423], ["O", 0.0954, 0.6121, 0.5293], ["O", 0.825, 0.3715, 0.8259], ["O", 0.6423, 0.776, 0.9042], ["Si", 0.8631, 0.9896, 0.1122], ["O", 0.9693, 0.2479, 0.6945], ["O", 0.4869, 0.0621, 0.629], ["Si", 0.2155, 0.5194, 0.0878], ["Si", 0.3983, 0.3558, 0.1873], ["O", 0.0606, 0.3995, 0.5348], ["O", 0.1181, 0.6075, 0.7539], ["Si", 0.807, 0.4804, 0.9118], ["Si", 0.9777, 0.8631, 0.5396], ["O", 0.8965, 0.8849, 0.1952], ["N", 0.8533, 0.1204, 0.1656], ["O", 0.9021, 0.5363, 0.4492], ["O", 0.7556, 0.592, 0.8553], ["O", 0.6484, 0.1443, 0.506], ["O", 0.5236, 0.3884, 0.1321], ["O", 0.9615, 0.3507, 0.0854], ["O", 0.9212, 0.5569, 0.6622], ["Si", 0.4, 0.9555, 0.644], ["Si", 0.247, 0.5509, 0.7377], ["O", 0.5967, 0.7828, 0.1206], ["O", 0.9951, 0.7009, 0.2352], ["O", 0.4139, 0.349, 0.3312], ["Si", 0.0013, 0.5663, 0.2312], ["Si", 0.315, 0.3519, 0.4319], ["O", 0.571, 0.358, 0.9027], ["Si", 0.104, 0.2047, 0.3819], ["O", 0.8818, 0.9403, 0.5938], ["N", 0.2355, 0.6479, 0.0401], ["O", 0.6493, 0.1167, 0.2724], ["Si", 0.6999, 0.1137, 0.1411], ["Ba", 0.0517, 0.7387, 0.9672], ["O", 0.7266, 0.954, 0.4068], ["O", 0.0881, 0.9322, 0.5023], ["Ba", 0.1978, 0.1706, 0.0331], ["Si", 0.5443, 0.7912, 0.9955], ["Si", 0.3012, 0.2941, 0.6917], ["Si", 0.7985, 0.917, 0.7035], ["O", 0.5815, 0.6415, 0.7274], ["Si", 0.6868, 0.703, 0.7956], ["N", 0.7033, 0.536, 0.5593], ["O", 0.8934, 0.1545, 0.8757], ["Si", 0.7099, 0.084, 0.3952], ["Si", 0.9743, 0.8244, 0.2894], ["Si", 0.3734, 0.9117, 0.8773], ["O", 0.3425, 0.2455, 0.1394], ["Si", 0.0376, 0.511, 0.4596], ["O", 0.0868, 0.0402, 0.8277], ["O", 0.6328, 0.6431, 0.2945], ["O", 0.1715, 0.4193, 0.9968], ["O", 0.2948, 0.0271, 0.8809], ["O", 0.9596, 0.9836, 0.0075], ["O", 0.0937, 0.8894, 0.2875], ["N", 0.7549, 0.7851, 0.7065], ["N", 0.7428, 0.427, 0.0349], ["O", 0.8765, 0.5219, 0.2009], ["O", 0.2966, 0.4849, 0.4554], ["O", 0.8816, 0.9414, 0.8122], ["O", 0.3022, 0.618, 0.6343], ["O", 0.4596, 0.6837, 0.9817], ["Si", 0.9733, 0.2972, 0.5692], ["O", 0.2876, 0.9129, 0.3902], ["O", 0.465, 0.9039, 0.98], ["Si", 0.3559, 0.594, 0.5123], ["Si", 0.6168, 0.3354, 0.0325], ["O", 0.4372, 0.865, 0.544], ["O", 0.2031, 0.2973, 0.3772], ["O", 0.0301, 0.1961, 0.4968], ["O", 0.1611, 0.0855, 0.354], ["O", 0.3229, 0.58, 0.8449], ["O", 0.8286, 0.1615, 0.3902], ["O", 0.4441, 0.8963, 0.7627], ["O", 0.0073, 0.771, 0.6397], ["O", 0.7019, 0.0147, 0.6876], ["O", 0.8092, 0.3243, 0.2425], ["O", 0.4107, 0.2781, 0.7708], ["O", 0.311, 0.4647, 0.1683], ["Si", 0.8801, 0.2058, 0.2728], ["Si", 0.2143, 0.0588, 0.7619], ["O", 0.8506, 0.3591, 0.5574], ["N", 0.6442, 0.2037, 0.0553], ["Si", 0.0321, 0.6378, 0.6489], ["N", 0.264, 0.9871, 0.6561], ["Si", 0.8435, 0.4043, 0.1358], ["O", 0.9434, 0.516, 0.9455], ["Si", 0.3897, 0.8274, 0.4188], ["Si", 0.9228, 0.2748, 0.8184], ["Si", 0.8347, 0.4988, 0.5666], ["Ba", 0.6694, 0.7789, 0.4932], ["N", 0.4911, 0.8274, 0.3244], ["O", 0.2876, 0.8022, 0.8932], ["O", 0.9303, 0.8073, 0.4191], ["O", 0.0749, 0.5082, 0.3301], ["Si", 0.5422, 0.3168, 0.7752], ["O", 0.7279, 0.9846, 0.0832], ["O", 0.0335, 0.321, 0.8847], ["Si", 0.9565, 0.0334, 0.8752], ["Si", 0.6152, 0.108, 0.6354], ["O", 0.6189, 0.2168, 0.7211]]}, "structure_after_r2scan": {"lattice_angstrom": [[11.698, 0.231, 0.109], [0.231, 11.854, 0.338], [0.109, 0.338, 11.912]], "sites_fractional": [["Si", 0.5743, 0.5471, 0.6367], ["O", 0.343, 0.2927, 0.5579], ["O", 0.0712, 0.5724, 0.1226], ["O", 0.3277, 0.7122, 0.4377], ["O", 0.4869, 0.5736, 0.5287], ["O", 0.2199, 0.1836, 0.7376], ["Si", 0.1689, 0.9502, 0.3914], ["Ba", 0.6337, 0.4064, 0.3891], ["O", 0.2303, 0.4026, 0.715], ["Si", 0.5608, 0.7152, 0.247], ["O", 0.5216, 0.436, 0.6997], ["O", 0.0125, 0.2506, 0.2918], ["Si", 0.0282, 0.4106, 0.9887], ["Si", 0.3353, 0.6574, 0.921], ["O", 0.086, 0.6142, 0.5215], ["O", 0.8297, 0.3685, 0.8291], ["O", 0.6467, 0.7641, 0.9017], ["Si", 0.8705, 0.0044, 0.1194], ["O", 0.9959, 0.2644, 0.7049], ["O", 0.4902, 0.0695, 0.6191], ["Si", 0.2047, 0.5333, 0.088], ["Si", 0.394, 0.368, 0.1903], ["O", 0.065, 0.4017, 0.5294], ["O", 0.1124, 0.5929, 0.7514], ["Si", 0.8061, 0.4789, 0.906], ["Si", 0.9845, 0.8683, 0.5504], ["O", 0.9081, 0.9114, 0.2173], ["N", 0.8566, 0.1379, 0.1625], ["O", 0.8929, 0.5385, 0.4524], ["O", 0.7512, 0.5851, 0.8362], ["O", 0.6511, 0.1705, 0.5075], ["O", 0.516, 0.4051, 0.1279], ["O", 0.9584, 0.367, 0.0991], ["O", 0.918, 0.5515, 0.6617], ["Si", 0.4123, 0.9564, 0.6338], ["Si", 0.2425, 0.5346, 0.7356], ["O", 0.5827, 0.7437, 0.1157], ["O", 0.9684, 0.7078, 0.2596], ["O", 0.4142, 0.3537, 0.3326], ["Si", 0.9874, 0.5795, 0.2295], ["Si", 0.3137, 0.3544, 0.4326], ["O", 0.5637, 0.3611, 0.9038], ["Si", 0.104, 0.2047, 0.3852], ["O", 0.8969, 0.9542, 0.6081], ["N", 0.238, 0.6519, 0.0213], ["O", 0.6522, 0.124, 0.2828], ["Si", 0.701, 0.1248, 0.1505], ["Ba", 0.0553, 0.7453, 0.927], ["O", 0.7171, 0.9663, 0.4429], ["O", 0.1023, 0.9228, 0.5096], ["Ba", 0.2719, 0.2053, 0.9781], ["Si", 0.5407, 0.7604, 0.9883], ["Si", 0.3005, 0.2851, 0.6901], ["Si", 0.7986, 0.923, 0.7057], ["O", 0.5756, 0.6528, 0.7182], ["Si", 0.684, 0.7043, 0.7852], ["N", 0.6973, 0.5261, 0.5714], ["O", 0.893, 0.1498, 0.8648], ["Si", 0.7117, 0.0941, 0.4063], ["Si", 0.9788, 0.8309, 0.3054], ["Si", 0.3782, 0.8915, 0.8593], ["O", 0.3454, 0.2583, 0.1456], ["Si", 0.0316, 0.5151, 0.4541], ["O", 0.0829, 0.0213, 0.8151], ["O", 0.6235, 0.606, 0.2975], ["O", 0.1629, 0.4303, 0.0068], ["O", 0.2931, 0.0049, 0.8718], ["O", 0.9584, 0.9835, 0.0091], ["O", 0.1082, 0.8726, 0.3022], ["N", 0.7538, 0.793, 0.6998], ["N", 0.738, 0.4332, 0.0315], ["O", 0.8639, 0.5373, 0.1954], ["O", 0.295, 0.4887, 0.452], ["O", 0.875, 0.9343, 0.8221], ["O", 0.2947, 0.6065, 0.6316], ["O", 0.4674, 0.6531, 0.9581], ["Si", 0.984, 0.299, 0.5745], ["O", 0.303, 0.9258, 0.3833], ["O", 0.4552, 0.8724, 0.9717], ["Si", 0.3503, 0.5956, 0.5087], ["Si", 0.6109, 0.3464, 0.0357], ["O", 0.4518, 0.8685, 0.5356], ["O", 0.2074, 0.2913, 0.3848], ["O", 0.0359, 0.1952, 0.5061], ["O", 0.1489, 0.0818, 0.3529], ["O", 0.3212, 0.5515, 0.8406], ["O", 0.8348, 0.1589, 0.3893], ["O", 0.4641, 0.8973, 0.7527], ["O", 0.0075, 0.7657, 0.6484], ["O", 0.7061, 0.0297, 0.6927], ["O", 0.8016, 0.3343, 0.2471], ["O", 0.4028, 0.2738, 0.7829], ["O", 0.2971, 0.4747, 0.1752], ["Si", 0.8822, 0.2151, 0.2717], ["Si", 0.214, 0.0433, 0.7547], ["O", 0.8548, 0.3544, 0.5646], ["N", 0.6339, 0.2133, 0.0658], ["Si", 0.0281, 0.6308, 0.6454], ["N", 0.2727, 0.9807, 0.6495], ["Si", 0.8337, 0.4199, 0.1395], ["O", 0.9416, 0.5129, 0.9352], ["Si", 0.3997, 0.8291, 0.4167], ["Si", 0.9331, 0.2737, 0.8244], ["Si", 0.8319, 0.4935, 0.5728], ["Ba", 0.6835, 0.769, 0.4829], ["N", 0.5033, 0.8097, 0.3233], ["O", 0.3003, 0.7796, 0.852], ["O", 0.9301, 0.8216, 0.4354], ["O", 0.0644, 0.5097, 0.3241], ["Si", 0.5332, 0.3227, 0.7804], ["O", 0.7329, 0.9963, 0.1002], ["O", 0.0363, 0.3062, 0.906], ["Si", 0.9539, 0.0257, 0.8735], ["Si", 0.615, 0.1204, 0.6348], ["O", 0.6094, 0.227, 0.7181]]}, "run_times": ["r²SCAN and HSE06 on the channel's crystal in our DFT code (4 atoms): 11 s on 16 vCPUs (Intel Xeon).", "melt, quench and vibrations of the glass with PET-MAD, 6 runs (115 atoms): 1,349 to 2,740 s each on 4 vCPUs (AMD EPYC, Intel Xeon).", "r²SCAN relaxation of the glass in our DFT code, 6 runs (115 atoms): 161 to 673 s each on 16 vCPUs (Intel Xeon).", "levels of the glass in our DFT code, once with HSE06 and twice with dielectric-dependent PBE0, 6 runs (115 atoms): 286 to 429 s each on 16 vCPUs (Intel Xeon).", "melt and quench of the insulator on the channel with PET-MAD, 10 runs (295 atoms): 573 to 3,715 s each on 16 vCPUs (AMD EPYC, Intel Xeon).", "r²SCAN relaxation of the stack in our DFT code, 10 runs (385 atoms): 445 to 1,154 s each on 16 vCPUs (Intel Xeon)."]}